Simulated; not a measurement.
{"formula": "Ca2(SO3)(SO4)", "space_group": "P-1", "property": "electric field gradients and quadrupole couplings", "method": {"name": "r²SCAN", "program": "dft", "known_error": "In our tests on 74 crystals, 83 quadrupole couplings of various elements lay typically 10% from the measured ones, and within 25% four times in five, though small ones can be far off."}, "notes": ["The gradients are for atoms at rest. Vzz is the tensor's principal value of largest size. A coupling is the size of eQVzz/h, for the isotope's tabulated quadrupole moment Q (Stone, IAEA, INDC(NDS)-0833, 2021). A site's number counts its element's sites in the structure's order.", "The remaining notes are on the crystal's structure and ground state.", "The gap in r²SCAN is typically 20 to 30% too narrow, by our tests."], "caution": "Some of these results are doubtful; see the notes after them.", "structure": {"cell": {"a": 5.209, "b": 6.384, "c": 9.373, "alpha": 106.23, "beta": 96.15, "gamma": 102.79}, "sites": [["Ca", "2i", 0.16, 0.283, 0.4859], ["Ca", "2i", 0.1777, 0.2733, 0.9515], ["S", "2i", 0.3313, 0.773, 0.8159], ["S", "2i", 0.3492, 0.7367, 0.3063], ["O", "2i", 0.1266, 0.8808, 0.897], ["O", "2i", 0.1614, 0.6211, 0.6618], ["O", "2i", 0.181, 0.6123, 0.1568], ["O", "2i", 0.2103, 0.9045, 0.3854], ["O", "2i", 0.3786, 0.5841, 0.3972], ["O", "2i", 0.3948, 0.6117, 0.8994], ["O", "2i", 0.3761, 0.1563, 0.7067]], "relaxed_in": "r²SCAN", "starting_structure": "a calculated one from the Alexandria database"}, "values": {"sites": {"Ca1": {"Vzz_1e21_V_per_m2": 2.7, "asymmetry": 0.64, "isotope": "43Ca", "quadrupole_coupling_size_MHz": 2.67, "highest_NQR_line_MHz": 0.547}, "Ca2": {"Vzz_1e21_V_per_m2": 2.2, "asymmetry": 0.96, "isotope": "43Ca", "quadrupole_coupling_size_MHz": 2.17, "highest_NQR_line_MHz": 0.419}, "S1": {"Vzz_1e21_V_per_m2": -21.3, "asymmetry": 0.02, "isotope": "33S", "quadrupole_coupling_size_MHz": 35.8, "highest_NQR_line_MHz": 17.9}, "S2": {"Vzz_1e21_V_per_m2": -0.96, "asymmetry": 0.95, "isotope": "33S", "quadrupole_coupling_size_MHz": 1.61, "highest_NQR_line_MHz": 0.918}, "O1": {"Vzz_1e21_V_per_m2": 12.5, "asymmetry": 0.07, "Vzz_axis": "towards a neighbouring S", "isotope": "17O", "quadrupole_coupling_size_MHz": 7.72, "highest_NQR_line_MHz": 2.31}, "O2": {"Vzz_1e21_V_per_m2": 13.1, "asymmetry": 0.27, "Vzz_axis": "towards a neighbouring S", "isotope": "17O", "quadrupole_coupling_size_MHz": 8.11, "highest_NQR_line_MHz": 2.4}, "O3": {"Vzz_1e21_V_per_m2": 13.7, "asymmetry": 0.14, "Vzz_axis": "towards a neighbouring S", "isotope": "17O", "quadrupole_coupling_size_MHz": 8.5, "highest_NQR_line_MHz": 2.54}, "O4": {"Vzz_1e21_V_per_m2": 14.0, "asymmetry": 0.21, "Vzz_axis": "towards a neighbouring S", "isotope": "17O", "quadrupole_coupling_size_MHz": 8.69, "highest_NQR_line_MHz": 2.59}, "O5": {"Vzz_1e21_V_per_m2": 13.7, "asymmetry": 0.13, "Vzz_axis": "towards a neighbouring S", "isotope": "17O", "quadrupole_coupling_size_MHz": 8.47, "highest_NQR_line_MHz": 2.53}, "O6": {"Vzz_1e21_V_per_m2": 12.4, "asymmetry": 0.13, "Vzz_axis": "towards a neighbouring S", "isotope": "17O", "quadrupole_coupling_size_MHz": 7.68, "highest_NQR_line_MHz": 2.3}, "O7": {"Vzz_1e21_V_per_m2": 13.7, "asymmetry": 0.1, "Vzz_axis": "towards a neighbouring S", "isotope": "17O", "quadrupole_coupling_size_MHz": 8.48, "highest_NQR_line_MHz": 2.54}}}, "ground_state": {"method": "r²SCAN", "program": "dft", "energy_above_hull_meV_per_atom": 96, "magnetic_order": "none"}, "notes_on_the_results": {"notes": ["By Löwdin's projections, O3's p orbital along the axis of Vzz holds 1.45 electrons, and the two across it 1.78 each on average; O4's p orbital along the axis of Vzz holds 1.45 electrons, and the two across it 1.79 each on average; O7's p orbital along the axis of Vzz holds 1.44 electrons, and the two across it 1.78 each on average. These counts move charge from anions to cations, so they compare only between sites with like neighbours, and to about 0.03 electron. In our tests such counts followed large changes of a gradient, but not always those of about 10%.", "Where the asymmetry is near 1, Vzz's sign and axis say little."]}, "run_times": {"this_property": ["r²SCAN single point with electric field gradients (22 atoms, 140 k-points): 12 s on 16 vCPUs (AMD EPYC).", "r²SCAN single point (22 atoms, 140 k-points): 16 s on 16 vCPUs (AMD EPYC).", "Together these used 7.5 vCPU-minutes."]}}